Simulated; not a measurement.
{"series": "Ru in place of Rh at the grain boundaries of RhAl (CsCl type)", "what_changes": "the boundary", "about": "These values are gathered from the members' own records, and the series may have further members that aren't given here. A pair of members is compared in the methods that have both. The methods disagree on it if two put it in opposite orders, each by more than any stated margin, and it's otherwise too close to tell if one is within that margin. Signs are counted likewise. A percentage is null where the mean size is within the margin. Agreement between methods doesn't show that they're right.", "quantities": [{"quantity": "segregation energy, in eV: the guest's lowest form at the boundary less its lowest in the bulk, so negative where it's bound", "methods_and_checks": ["r²SCAN relaxations, from a learned potential's search, with the other methods as single points on those structures, scaled to their own lattices. They're at 0 K, with one guest in a small periodic cell. A guest is kept to its named sort of site, in the bulk too, though it may prefer another. In our tests on 6 cases in conducting compounds, twice the area moved the lowest segregation energy by 0.03 eV on average (3% of the mean size, and at most 0.05 eV), and the change in the work of separation by 0.02 eV on average (2% of the mean size, and at most 0.03 eV). Harder searches on other potentials found a form over 0.05 eV lower, in the bulk or at the boundary, in 1 of 20 random cases, and on the faces in 1 of 20. The wider cells were of NiAl, RuAl and TiN, the searches were in those, ZrN and TaN, and neither had a silicide or an antisite. Too few measurements could be compared to pass or fail our segregation energies in conducting compounds. Against the only one, a loosely measured free energy in NiAl, r²SCAN bound the guest too strongly, by 438% of the measured size."], "members": [{"member": "Σ3 (112)[1-10] symmetric tilt boundary", "r²SCAN": 0.16, "PBEsol": 0.16, "RPBE": 0.16}, {"member": "Σ5 (310)[001] symmetric tilt boundary", "r²SCAN": 0.16, "PBEsol": 0.16, "RPBE": 0.15}, {"member": "Σ3 (111)[1-10] symmetric tilt boundary", "r²SCAN": 0.28, "PBEsol": 0.25, "RPBE": 0.27}], "agreement": {"margin": 0.05, "all methods": {"on_each_member's_sign": {"agree": 3, "disagree": 0}, "on_each_pair's_order": {"agree": 2, "disagree": 0, "too_close_to_tell": 1}}, "PBEsol against r²SCAN": {"on_each_member's_sign": {"agree": 3, "disagree": 0}, "on_each_pair's_order": {"agree": 2, "disagree": 0, "too_close_to_tell": 1}, "mean_difference": -0.01, "mean_absolute_difference_as_percent_of_the_mean_size": 5.0, "mean_absolute_difference_in_changes_between_members_as_percent_of_their_mean_size": 25.0}, "RPBE against r²SCAN": {"on_each_member's_sign": {"agree": 3, "disagree": 0}, "on_each_pair's_order": {"agree": 2, "disagree": 0, "too_close_to_tell": 1}, "mean_difference": -0.00667, "mean_absolute_difference_as_percent_of_the_mean_size": 3.3, "mean_absolute_difference_in_changes_between_members_as_percent_of_their_mean_size": 8.3}}}]}